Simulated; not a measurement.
{"formula": "C26H34N2O4", "space_group": "P-1", "property": "Bader charges", "method": {"name": "r²SCAN+rVV10, with Bader's analysis of the density", "program": "our DFT code", "known_error": "In our tests on over 100 crystals, our DFT code's and VASP's mean charges of an element differed by 0.01 e in the median, and by about 0.3 e at most, in perchlorates, where our DFT code's match a calculation with all the electrons."}, "notes": ["Sites are numbered by element in the order of the structure's list, and are given only where an element's atoms differ by 0.05 e or more.", "A Bader charge is not an oxidation state: in a salt it's usually smaller, and in an alloy it also counts how the atoms share the space.", "Our own script averages the atoms' charges, and gives any maximum of the density on a bond between two like atoms of a non-metal or metalloid to those atoms.", "The remaining notes are on the crystal's structure and ground state.", "In a crystal of molecules, the gap in r²SCAN+rVV10 was typically 35 to 45% narrower than by G₀W₀ in our tests."], "structure": {"cell": {"a": 6.727, "b": 9.079, "c": 9.97, "alpha": 110.03, "beta": 106.65, "gamma": 93.18}, "sites": [["C", "2i", 0.0092, 0.2476, 0.3908], ["C", "2i", 0.0638, 0.4495, 0.1939], ["C", "2i", 0.1065, 0.996, 0.3966], ["C", "2i", 0.1223, 0.5071, 0.7769], ["C", "2i", 0.1621, 0.9036, 0.4989], ["C", "2i", 0.1668, 0.6798, 0.6333], ["C", "2i", 0.1977, 0.3637, 0.2533], ["C", "2i", 0.2036, 0.2935, 0.3641], ["C", "2i", 0.2185, 0.5642, 0.6954], ["C", "2i", 0.2886, 0.9535, 0.0722], ["C", "2i", 0.353, 0.826, 0.1346], ["C", "2i", 0.3901, 0.3497, 0.8177], ["C", "2i", 0.4516, 0.2351, 0.8957], ["H", "2i", 0.0066, 0.0833, 0.7126], ["H", "2i", 0.1077, 0.4953, 0.117], ["H", "2i", 0.1486, 0.9944, 0.0966], ["H", "2i", 0.2107, 0.7953, 0.4368], ["H", "2i", 0.2488, 0.0343, 0.3785], ["H", "2i", 0.2219, 0.7263, 0.0873], ["H", "2i", 0.2528, 0.9077, 0.9497], ["H", "2i", 0.2978, 0.9716, 0.6001], ["H", "2i", 0.2906, 0.7132, 0.5942], ["H", "2i", 0.3375, 0.3511, 0.2195], ["H", "2i", 0.3222, 0.1352, 0.8539], ["H", "2i", 0.36, 0.5202, 0.6806], ["H", "2i", 0.3598, 0.292, 0.6958], ["H", "2i", 0.3843, 0.8725, 0.2568], ["H", "2i", 0.4145, 0.0568, 0.1219], ["H", "2i", 0.4818, 0.2929, 1.0173], ["H", "2i", 0.4817, 0.5485, 0.1372], ["O", "2i", 0.2037, 0.4054, 0.8432], ["O", "2i", 0.3761, 0.2653, 0.4307], ["N", "2i", 0.0177, 0.1374, 0.4597]], "relaxed_in": "r²SCAN+rVV10", "starting_structure": "a measured one from the Crystallography Open Database"}, "values": {"mean_charges_e": {"C": 0.23, "H": 0.03, "O": -1.18, "N": -1.19}, "charges_of_unlike_sites_e": {"C1": 0.4, "C2": -0.02, "C3": 0.33, "C4": 0.52, "C5": 0.36, "C6": -0.04, "C7": -0.05, "C8": 0.96, "C9": 0.0, "C10": -0.01, "C11": 0.04, "C12": 0.44, "C13": 0.03, "H1": 0.01, "H2": 0.07, "H3": 0.01, "H4": 0.05, "H5": 0.09, "H6": 0.0, "H7": 0.01, "H8": 0.02, "H9": 0.11, "H10": 0.05, "H11": 0.0, "H12": 0.07, "H13": 0.07, "H14": -0.01, "H15": 0.01, "H16": 0.0, "H17": 0.02, "O1": -1.15, "O2": -1.2}, "mean_basin_volumes_Å3": {"C": 9.0, "H": 6.3, "O": 16.2, "N": 10.5}}, "ground_state": {"method": "r²SCAN+rVV10", "program": "our DFT code", "energy_above_hull_meV_per_atom": 191, "magnetic_order": "none"}, "notes_on_the_results": {"notes": ["The remaining notes are on the crystal's structure and ground state.", "Its volume ends 6% smaller than in the measured structure from which it began. The calculation leaves out thermal and zero-point expansion."]}, "run_times": {"this_property": ["Our DFT code, r²SCAN+rVV10 single point with Bader charges (66 atoms, 80 k-points): 32 s on 16 vCPUs (AMD EPYC)."]}}